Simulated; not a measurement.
{"formula": "Cs2NaC6N9", "space_group": "P6_3/m", "property": "band gap", "method": {"name": "HSE06, without phonons or spin–orbit coupling, but for the values that name the coupling", "program": "dft"}, "structure": {"cell": {"a": 7.01, "c": 14.721}, "sites": [["Cs", "4f", "1/3", "2/3", 0.0716], ["Na", "2b", 0, 0, 0], ["C", "12i", 0.1442, 0.3403, 0.6726], ["N", "6h", 0.357, 0.2907, 0.25], ["N", "12i", 0.13, 0.8025, 0.5984]], "relaxed_in": "r²SCAN", "starting_structure": "a calculated one from the Materials Project"}, "values": {"band_gap_eV": 5.73, "gap_type": "indirect, but nearly direct", "valence_top_at": "K", "conduction_bottom_at": "Γ", "least_direct_gap_eV": 5.75, "least_direct_gap_at": "Γ", "band_gap_with_spin_orbit_eV": 5.73}, "ground_state": {"method": "r²SCAN", "program": "dft", "energy_above_hull_meV_per_atom": 118, "band_gap_eV": 4.93, "magnetic_order": "none"}, "notes_on_the_results": {"notes": ["Spin–orbit coupling doesn't change the gap in r²SCAN on this structure, and so is taken not to change HSE06's."], "on_the_method": {"known_error": "In our tests on crystals other than halides to which it gave 4 to 6 eV, HSE06 missed 14 measured band gaps by 0.4 eV on average, nearly always too narrow, and 28 edges of absorption by as much, either way."}}, "run_times": {"this_property": ["HSE06 single point with band energies (36 atoms, 18 k-points, bands at 2 k-points): 33 s on 16 vCPUs (AMD EPYC).", "r²SCAN+SOC single point with band energies (36 atoms, 32 k-points, with a search for the band edges over many further k-points): 24 s on 16 vCPUs (AMD EPYC).", "Together these used 15 vCPU-minutes.", "Of these, the runs added for a study of the band edges with spin–orbit coupling (methods run: r²SCAN+SOC) used 6.4 vCPU-minutes.", "A calculation may also rest on runs that weren't added for it."]}}